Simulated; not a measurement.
{"formula": "Ag4(SO4)Te", "space_group": "P2_13", "property": "electric field gradients and quadrupole couplings", "method": {"name": "r²SCAN", "program": "dft", "known_error": "In our tests on 74 crystals, 83 quadrupole couplings of various elements lay typically 10% from the measured ones, and within 25% four times in five, though small ones can be far off."}, "notes": ["The gradients are for atoms at rest. Vzz is the tensor's principal value of largest size. A coupling is the size of eQVzz/h, for the isotope's tabulated quadrupole moment Q (Stone, IAEA, INDC(NDS)-0833, 2021). A site's number counts its element's sites in the structure's order.", "Spin–orbit coupling is left out, which can move the gradients at and beside Te. In our tests it moved some heavy elements' by next to nothing, and Bi's in Bi₂Se₃ by over half.", "The remaining notes are on the crystal's structure and ground state.", "r²SCAN puts Cu's and Ag's filled d levels too high, so such a compound's gap is typically 0.8 to 1.5 eV too narrow, and can close."], "caution": "The crystal's structure or ground state is in some doubt; see the notes after the results.", "values": {"sites": {"Ag1": {"Vzz_1e21_V_per_m2": -3.61, "asymmetry": 0.0}, "Ag2": {"Vzz_1e21_V_per_m2": 5.75, "asymmetry": 0.75}, "Te": {"Vzz_1e21_V_per_m2": -13.7, "asymmetry": 0.0}, "S": {"Vzz_1e21_V_per_m2": -0.84, "asymmetry": 0.0, "isotope": "33S", "quadrupole_coupling_size_MHz": 1.4, "highest_NQR_line_MHz": 0.702}, "O1": {"Vzz_1e21_V_per_m2": 13.8, "asymmetry": 0.0, "Vzz_axis": "along ⟨111⟩ (towards a neighbouring S)", "isotope": "17O", "quadrupole_coupling_size_MHz": 8.51, "highest_NQR_line_MHz": 2.55}, "O2": {"Vzz_1e21_V_per_m2": 13.5, "asymmetry": 0.29, "Vzz_axis": "towards a neighbouring S", "isotope": "17O", "quadrupole_coupling_size_MHz": 8.36, "highest_NQR_line_MHz": 2.47}}}, "structure": {"cell": {"a": 8.742}, "sites": [["Ag", "4a", -0.009, -0.009, -0.009], ["Ag", "12b", 0.0256, 0.0979, 0.2921], ["Te", "4a", 0.6789, 0.6789, 0.6789], ["S", "4a", 0.3735, 0.3735, 0.3735], ["O", "4a", 0.2767, 0.2767, 0.2767], ["O", "12b", 0.0397, 0.5129, 0.7797]], "relaxed_in": "r²SCAN", "starting_structure": "a calculated one from the Materials Project"}, "ground_state": {"method": "r²SCAN", "program": "dft", "energy_above_hull_meV_per_atom": 0, "magnetic_order": "none"}, "notes_on_the_results": {"notes": ["By Löwdin's projections, O1's p orbital along the axis of Vzz holds 1.46 electrons, and the two across it 1.79 each on average; O2's p orbital along the axis of Vzz holds 1.46 electrons, and the two across it 1.80 each on average. These counts move charge from anions to cations, so they compare only between sites with like neighbours, and to about 0.03 electron. They can explain a change of tens of percent in a gradient, but no smaller one.", "The remaining notes are on the crystal's structure and ground state.", "The crystal's relaxation moved far from the starting structure."]}, "run_times": {"this_property": ["r²SCAN single point with electric field gradients (40 atoms, 54 k-points): 35 s on 4 vCPUs (AMD EPYC).", "r²SCAN single point (40 atoms, 54 k-points): 53 s on 4 vCPUs (AMD EPYC).", "Together these used 5.9 vCPU-minutes."]}}